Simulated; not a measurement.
{"formula": "Cu3VTeS3", "space_group": "R3m", "property": "surface energy and band edges", "of": {"face": "(1 0 -1 1)", "terminations": ["half a plane of Cu, with 2 S at 1.43 Å beneath it as cut", "half a plane of Cu, with Te at 1.25 Å beneath it as cut"]}, "method": {"name": "r²SCAN on a slab, with HSE06 for the band edges that are marked so", "program": "dft", "known_error": "In our tests on ten faces, ionisation energies were on average 0.4 eV off in HSE06 and 0.8 in r²SCAN, and up to 1.1 and 1.7 too low (MgO), and seven faces' affinities 0.3 and 0.4 eV off on average, and up to 0.9 and 1.2; the surface energy is untested."}, "notes": ["The band edges are the crystal's own, and leave out the face's states in the gap, which either side may hold.", "The cut leaves half of one plane on each side, and a face that ends in a whole plane can have very different values.", "The slab's two sides differ, so its energy and stress are their means, and any pair of numbers is in the order of the terminations.", "The slab is bare and stoichiometric. A learned potential (PET-OMat) chose its cut and starting positions, from which r²SCAN relaxed it, with its middle held. A reconstruction may have been missed.", "The values leave out spin–orbit coupling.", "The remaining notes are on the crystal's structure and ground state.", "r²SCAN puts Cu's and Ag's filled d levels too high, so such a compound's gap is typically 0.6 to 1.1 eV too narrow, and can close."], "caution": "Some of these results are doubtful; see the notes after them.", "structure": {"cell": {"a": 7.944, "c": 9.149}, "sites": [["Cu", "9b", 0.1622, 0.8378, 0], ["V", "3a", 0, 0, 0.1691], ["Te", "3a", 0, 0, 0.448], ["S", "9b", 0.1829, 0.8171, 0.7537]], "relaxed_in": "r²SCAN", "starting_structure": "a calculated one, made by putting other elements into a structure from the Materials Project or the Crystallography Open Database and relaxing it with the learned potential PET-OMat", "slab": {"atoms": 64, "thickness_A": 22.0, "surface_cell": {"a": 7.63, "b": 7.94, "gamma": 90.0}}}, "values": {"mean_surface_energy_J_per_m2": 0.52, "ionisation_energy_eV": [4.48, 4.3], "electron_affinity_eV": [3.54, 3.36], "ionisation_energy_hse06_eV": [4.84, 4.64], "electron_affinity_hse06_eV": [3.2, 2.99], "empty_surface_states_below_conduction_bottom_eV": 0.32, "mean_tensile_surface_stress_averaged_over_directions_N_per_m": 0.1, "outer_atoms_move_out_from_slab_middle_A": [{"Cu": -0.29}, {"Cu": -0.3}]}, "ground_state": {"method": "r²SCAN", "program": "dft", "energy_above_hull_meV_per_atom": 0, "magnetic_order": "none"}, "notes_on_the_results": {"notes": ["The cut breaks 4.9 Cu–S (2.27 to 2.30 Å) and 1.6 Cu–Te (2.58 Å) bonds per nm², besides 3.3 Cu–V (2.72 to 2.79 Å) contacts, for the two new faces together.", "Another cut of this face, which the learned potential puts about as low or lower, wasn't calculated to the end or failed a check."]}, "run_times": {"this_property": ["The learned potential PET-OMat, first guess at the structure, which DFT may not use (8 atoms): 9 s on 4 vCPUs (AMD EPYC).", "The learned potential PET-OMat, screening and relaxations of candidate slabs, 3 runs (at most 128 atoms): from 32 s (1 face) to 2.6 min (12 faces) on 16 vCPUs, summing to 5.0 min.", "r²SCAN single point, 11 runs (cell with vacuum): from 21 s (24 atoms, 24 k-points) to 74 s (32 atoms, 100 k-points) on 16 vCPUs (AMD EPYC), summing to 7.8 min.", "r²SCAN single point, 9 runs: from 14 s (8 atoms, 192 k-points) to 1.8 min (48 atoms, 16 k-points, cell with vacuum) on 4 vCPUs, summing to 7.6 min.", "r²SCAN relaxation in a fixed cell (48 atoms, 9 k-points, cell with vacuum, 5 steps): 85 s on 4 vCPUs (AMD EPYC 9R45).", "r²SCAN relaxation in a fixed cell, 6 runs (cell with vacuum): from 22 s (32 atoms, 9 k-points, 4 steps) to 66 s (64 atoms, 9 k-points, 5 steps) on 16 vCPUs (AMD EPYC), summing to 4.1 min.", "r²SCAN single point with band energies, 3 runs (cell with vacuum): from 64 s (48 atoms, 49 k-points, bands at 7 k-points) to 2.2 min (64 atoms, 16 k-points, bands at 16 k-points) on 16 vCPUs (AMD EPYC), summing to 4.7 min.", "r²SCAN single point with band energies, 2 runs (8 atoms, bands at 1 k-point): 9 s (108 k-points) and 11 s (112 k-points) on 4 vCPUs (AMD EPYC).", "HSE06 single point with band energies (8 atoms, 108 k-points, bands at 5 k-points): 26 s on 16 vCPUs (AMD EPYC).", "HSE06 single point, 3 runs (9 k-points, cell with vacuum): from 55 s (24 atoms) to 3.4 min (48 atoms) on 16 vCPUs (AMD EPYC), summing to 6.2 min.", "Together these used 8.1 vCPU-hours.", "These runs were for 4 cuts of its faces together."]}}